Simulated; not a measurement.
{"series": "Capture at the levels of Mg_C–Mg_C in diamond", "what_changes": "the charge", "about": "These values are gathered from the members' own records, and the series may have further members that aren't given here. A pair of members is compared in the methods that have both. The methods disagree on it if two put it in opposite orders, each by more than any stated margin, and it's otherwise too close to tell if one is within that margin. Signs are counted likewise. A percentage is null where the mean size is within the margin. Agreement between methods doesn't show that they're right.", "quantities": [{"quantity": "the level above the valence band, in eV", "methods_and_checks": ["DFT, in supercells of 120 to 224 sites, with the screened hybrid HSE06, r²SCAN with 1/ε∞ of exact exchange (DD-r²SCAN), the middle-range hybrid HISS and plain r²SCAN. Each has its own band edges and its own curves, along the line between the two charges' minima. A small v is a vacancy. HSE06's levels passed their lab check, missing 55 measured ones, mostly in Si, Ge and GaN, by 0.13 eV on average (10% of the gap), while HISS's and r²SCAN's failed it. HSE06's differences within a host missed by 0.14 eV, nearly their own mean size, its only three in oxides were about 0.4 eV too shallow, and no gate oxide or silicon nitride was checked."], "members": [{"member": "(+2/+1)", "note": "Its own record has further notes. In Mg_C–Mg_C(+2), Mg has left its site. In Mg_C–Mg_C(+1), Mg has left its site. It's outside the gap in HSE06, DD-r²SCAN, HISS and r²SCAN.", "HSE06": -0.27, "DD-r²SCAN": -0.14, "HISS": -0.03, "r²SCAN": -0.66}, {"member": "(+1/0)", "note": "Its own record has further notes. In Mg_C–Mg_C(+1), Mg has left its site. In Mg_C–Mg_C(0), Mg has left its site.", "HSE06": 0.51, "DD-r²SCAN": 0.61, "HISS": 0.68, "r²SCAN": 0.31}, {"member": "(0/-1)", "note": "Its own record has further notes. In Mg_C–Mg_C(0), Mg has left its site. In Mg_C–Mg_C(-1), Mg has left its site.", "HSE06": 2.4, "DD-r²SCAN": 2.54, "HISS": 2.72, "r²SCAN": 1.94}, {"member": "(-1/-2)", "note": "Its own record has further notes. In Mg_C–Mg_C(-1), Mg has left its site. In Mg_C–Mg_C(-2), Mg has left its site.", "HSE06": 3.2, "DD-r²SCAN": 3.34, "HISS": 3.51, "r²SCAN": 2.78}], "agreement": {"margin": 0.03, "all methods": {"on_each_member's_sign": {"agree": 3, "disagree": 0, "too_close_to_tell": 1}, "on_each_pair's_order": {"agree": 6, "disagree": 0}}, "DD-r²SCAN against HSE06": {"on_each_member's_sign": {"agree": 4, "disagree": 0}, "on_each_pair's_order": {"agree": 6, "disagree": 0}, "mean_difference": 0.127, "mean_absolute_difference_as_percent_of_the_mean_size": 8.0, "mean_absolute_difference_in_changes_between_members_as_percent_of_their_mean_size": 1.1}, "HISS against HSE06": {"on_each_member's_sign": {"agree": 3, "disagree": 0, "too_close_to_tell": 1}, "on_each_pair's_order": {"agree": 6, "disagree": 0}, "mean_difference": 0.26, "mean_absolute_difference_as_percent_of_the_mean_size": 16.3, "mean_absolute_difference_in_changes_between_members_as_percent_of_their_mean_size": 4.2}, "r²SCAN against HSE06": {"on_each_member's_sign": {"agree": 4, "disagree": 0}, "on_each_pair's_order": {"agree": 6, "disagree": 0}, "mean_difference": -0.368, "mean_absolute_difference_as_percent_of_the_mean_size": 23.0, "mean_absolute_difference_in_changes_between_members_as_percent_of_their_mean_size": 6.6}}}, {"quantity": "the mean of the two charges' relaxation energies, in eV", "methods_and_checks": ["DFT, in supercells of 120 to 224 sites, with the screened hybrid HSE06, r²SCAN with 1/ε∞ of exact exchange (DD-r²SCAN), the middle-range hybrid HISS and plain r²SCAN. Each has its own band edges and its own curves, along the line between the two charges' minima. A small v is a vacancy. These missed their lab check: 20 in HSE06, mostly in GaN, were too large by 0.17 eV on average (53% of their mean), as an offset and not a factor, though changes within a host were good to 28%."], "members": [{"member": "(+2/+1)", "note": "Its own record has further notes. In Mg_C–Mg_C(+2), Mg has left its site. In Mg_C–Mg_C(+1), Mg has left its site."}, {"member": "(+1/0)", "note": "Its own record has further notes. In Mg_C–Mg_C(+1), Mg has left its site. In Mg_C–Mg_C(0), Mg has left its site. r²SCAN's rests on an extended curve. In HISS Mg_C–Mg_C(0) changes its electronic state on the way to the conduction band, probably as its remaining hole hops to the carrier's atom.", "HSE06": 0.14, "DD-r²SCAN": 0.17, "HISS": 0.31, "r²SCAN": 0.04}, {"member": "(0/-1)", "note": "Its own record has further notes. In Mg_C–Mg_C(0), Mg has left its site. In Mg_C–Mg_C(-1), Mg has left its site. r²SCAN's rests on an extended curve.", "HSE06": 0.16, "DD-r²SCAN": 0.18, "HISS": 0.21, "r²SCAN": 0.11}, {"member": "(-1/-2)", "note": "Its own record has further notes. In Mg_C–Mg_C(-1), Mg has left its site. In Mg_C–Mg_C(-2), Mg has left its site.", "HSE06": 0.16, "DD-r²SCAN": 0.18, "HISS": 0.21, "r²SCAN": 0.11}], "agreement": {"margin": 0.03, "all methods": {"on_each_member's_sign": {"agree": 3, "disagree": 0}, "on_each_pair's_order": {"agree": 0, "disagree": 2, "too_close_to_tell": 1}}, "DD-r²SCAN against HSE06": {"on_each_member's_sign": {"agree": 3, "disagree": 0}, "on_each_pair's_order": {"agree": 0, "disagree": 0, "too_close_to_tell": 3}, "mean_difference": 0.0233, "mean_absolute_difference_as_percent_of_the_mean_size": 15.2, "mean_absolute_difference_in_changes_between_members_as_percent_of_their_mean_size": null}, "HISS against HSE06": {"on_each_member's_sign": {"agree": 3, "disagree": 0}, "on_each_pair's_order": {"agree": 0, "disagree": 0, "too_close_to_tell": 3}, "mean_difference": 0.09, "mean_absolute_difference_as_percent_of_the_mean_size": 58.7, "mean_absolute_difference_in_changes_between_members_as_percent_of_their_mean_size": null}, "r²SCAN against HSE06": {"on_each_member's_sign": {"agree": 3, "disagree": 0}, "on_each_pair's_order": {"agree": 0, "disagree": 0, "too_close_to_tell": 3}, "mean_difference": -0.0667, "mean_absolute_difference_as_percent_of_the_mean_size": 43.5, "mean_absolute_difference_in_changes_between_members_as_percent_of_their_mean_size": null}}}]}